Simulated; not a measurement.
{"formula": "C5H12MgN2O9", "space_group": "P-1", "property": "relaxed structure and formation energy", "method": {"name": "r²SCAN+rVV10", "program": "dft", "known_error": "On molecular and organic crystals with hydrogen in our tests, none with a Hubbard U, it put 14 formation energies 0.1 eV per atom below their measured enthalpies, and made volumes 5% too small, on average. Its competing phases and elements may have used any of our builds. Put on one zero, their energies agreed within 0.13 meV per atom in nine of ten, but about one magnetic run in fifty ended in another state."}, "notes": ["The hull is built from a list of measured and predicted phases of these elements, in the same method. Most of those were relaxed by a learned potential and then loosely by DFT, which in a few left the potential's cell as it was.", "The formation energy leaves out zero-point energy, which matters with so much hydrogen, and in our tests those of compounds rich in N–H bonds lay 0.06 to 0.19 eV per atom below their measured enthalpies.", "The cohesive energy is relative to free atoms, and not to free molecules.", "An organic compound can lie far above the hull and still keep, since its bonds change only over high barriers.", "The groups are judged by their atoms' distances, and leave out bonds to metals.", "A label such as N1 counts that element's sites, in the structure's order.", "The formation energy is relative to N₂ molecules, H₂ molecules, hcp Mg, graphite and O₂ molecules.", "Our list of phases has no other structure of this formula, so none was compared.", "In a crystal of molecules, the gap in r²SCAN+rVV10 was typically 35 to 45% narrower than by G₀W₀ in our tests."], "structure": {"cell": {"a": 6.93, "b": 8.279, "c": 10.063, "alpha": 80.31, "beta": 71.08, "gamma": 66.12}, "sites": [["N", "2i", 0.2433, 0.317, 0.1408], ["N", "2i", 0.2574, 0.4123, 0.9062], ["H", "2i", 0.1413, 0.6927, 0.5153], ["H", "2i", 0.1657, 0.6929, 0.6676], ["H", "2i", 0.1888, 0.9271, 0.5486], ["H", "2i", 0.2262, 0.7369, 0.0796], ["H", "2i", 0.2349, 0.839, 0.2522], ["H", "2i", 0.2487, 0.996, 0.13], ["H", "2i", 0.2738, 0.3835, 0.8063], ["H", "2i", 0.3085, 0.024, 0.5932], ["H", "2i", 0.3263, 0.3645, 0.5388], ["H", "2i", 0.3345, 0.8622, 0.7899], ["H", "2i", 0.3369, 0.0391, 0.8285], ["H", "2i", 0.5081, 0.3619, 0.6017], ["Mg", "2i", 0.2614, 0.1395, 0.3256], ["C", "2i", 0.2361, 0.477, 0.161], ["C", "2i", 0.2405, 0.497, 0.307], ["C", "2i", 0.2346, 0.6099, 0.0597], ["C", "2i", 0.2517, 0.2835, 0.0119], ["C", "2i", 0.2517, 0.5762, 0.9217], ["O", "2i", 0.0864, 0.7626, 0.5991], ["O", "2i", 0.2322, 0.6408, 0.3374], ["O", "2i", 0.2556, 0.9513, 0.2261], ["O", "2i", 0.2558, 0.3627, 0.3901], ["O", "2i", 0.2609, 0.0131, 0.5148], ["O", "2i", 0.2538, 0.1401, 0.9852], ["O", "2i", 0.2638, 0.681, 0.8166], ["O", "2i", 0.3543, 0.3805, 0.6243], ["O", "2i", 0.3924, 0.957, 0.7521]], "relaxed_in": "r²SCAN+rVV10", "before_relaxation": {"source": "a measured one from the Crystallography Open Database", "space_group": "P-1", "cell": {"a": 7.135, "b": 8.338, "c": 10.089, "alpha": 80.53, "beta": 71.16, "gamma": 67.56}, "sites": [["N", "2i", 0.2423, 0.3212, 0.1379], ["N", "2i", 0.2557, 0.4157, 0.9032], ["H", "2i", 0.132, 0.708, 0.525], ["H", "2i", 0.149, 0.709, 0.657], ["H", "2i", 0.193, 0.951, 0.543], ["H", "2i", 0.229, 0.717, 0.072], ["H", "2i", 0.241, 0.863, 0.243], ["H", "2i", 0.247, 0.992, 0.141], ["H", "2i", 0.271, 0.388, 0.817], ["H", "2i", 0.302, 0.031, 0.575], ["H", "2i", 0.318, 0.368, 0.552], ["H", "2i", 0.357, 0.871, 0.78], ["H", "2i", 0.363, 0.018, 0.811], ["H", "2i", 0.487, 0.34, 0.596], ["Mg", "2i", 0.2534, 0.1492, 0.3234], ["C", "2i", 0.2364, 0.4813, 0.1567], ["C", "2i", 0.2373, 0.5032, 0.3038], ["C", "2i", 0.2371, 0.611, 0.0558], ["C", "2i", 0.2515, 0.2869, 0.0089], ["C", "2i", 0.2518, 0.5776, 0.9177], ["O", "2i", 0.0826, 0.7632, 0.5988], ["O", "2i", 0.23, 0.6447, 0.3337], ["O", "2i", 0.2429, 0.9613, 0.2267], ["O", "2i", 0.2483, 0.3711, 0.3868], ["O", "2i", 0.2546, 0.0218, 0.5133], ["O", "2i", 0.2574, 0.1444, 0.9811], ["O", "2i", 0.2628, 0.6814, 0.8134], ["O", "2i", 0.3591, 0.3586, 0.6227], ["O", "2i", 0.4115, 0.9476, 0.7482]]}}, "values": {"formation_energy_eV_per_atom": -1.008, "energy_above_hull_meV_per_atom": 76, "cohesive_energy_eV_per_atom": 4.58, "band_gap_eV": 2.97, "gap_is_direct": false, "least_direct_gap_eV": 2.98, "density_g_per_cm3": 1.79, "volume_Å3_per_atom": 8.6, "magnetic_order": "none", "covalent_groups_of_non_metals_per_formula_unit": {"C5H2N2O4": 1, "H2O": 5}, "dimensions_of_bonding": 0, "is_polar": false, "nearest_neighbours_Å": {"H–O": 0.97, "N–H": 1.03, "H–C": 1.08, "C–O": 1.25, "N–C": 1.35, "Mg–O": 2.01}, "neighbours": {"N1": "2 C at 1.35 Å (118° apart) and 1 Mg at 2.17 Å", "N2": "1 H at 1.03 Å and 2 C at 1.37 and 1.38 Å (C–N–C 125°)", "H1, H2 and H8": "1 O at 0.98 Å, facing 1 O at 1.76 to 1.81 Å (O–H···O 150 to 160°)", "H3, H5, H6, H9, H10 and H11": "1 O at 0.98 to 0.99 Å, facing 1 O at 1.71 to 1.73 Å (O–H···O 157 to 175°)", "H4": "1 C at 1.08 Å", "H7": "1 N at 1.03 Å, facing 1 O at 1.73 Å (N–H···O 160°)", "H12": "1 O at 0.97 Å, facing 1 O at 2.07 Å (O–H···O 149°)", "Mg": "5 O at 2.01 to 2.12 Å and 1 N at 2.17 Å [MgO₅N octahedron, angles 77 to 99°]", "C1": "1 N at 1.35 Å and 2 C at 1.37 and 1.52 Å", "C2": "2 O at 1.25 and 1.26 Å (124° apart) and 1 C at 1.52 Å", "C3": "1 H at 1.08 Å and 2 C at 1.37 and 1.42 Å (C–C–C 118°)", "C4": "1 O at 1.25 Å and 2 N at 1.35 and 1.38 Å", "C5": "1 O at 1.25 Å, 1 N at 1.37 Å and 1 C at 1.42 Å", "O1, O3, O5 and O9": "2 H at 0.98 to 0.99 Å (105 to 114° apart) and 1 Mg at 2.01 to 2.12 Å", "O2, O6 and O7": "1 C at 1.25 Å", "O4": "1 C at 1.26 Å and 1 Mg at 2.04 Å", "O8": "2 H at 0.97 and 0.98 Å (108° apart)"}, "lowest_mixture_of_other_formulas": [{"formula": "(NH4)4(CO3)(HCO3)2·H2O", "space_group": "Fmm2", "share_of_atoms": 0.638, "formation_energy_eV_per_atom": -0.915, "structure_is_from": "the Materials Project"}, {"formula": "MgCO3", "space_group": "R-3c", "share_of_atoms": 0.172, "formation_energy_eV_per_atom": -2.26, "structure_is_from": "the Materials Project"}, {"formula": "H2O", "space_group": "R-3", "share_of_atoms": 0.103, "formation_energy_eV_per_atom": -1.067, "structure_is_from": "the Materials Project"}, {"formula": "C", "share_of_atoms": 0.086}], "energy_above_that_mixture_meV_per_atom": 76}, "measured": ["Measured at 153 K: a = 7.135 Å, b = 8.338 Å, c = 10.089 Å, α = 80.53°, β = 71.16° and γ = 67.56° (Mutikainen et al., Acta Crystallographica C, 1996; COD 2005551). The relaxed volume is 4.9% smaller. In the measured cell, the relaxed fractional coordinates put every atom but H within 0.18 Å of its measured place, and every H within 0.30 Å. A measured place of H is often rough, above all where it was found with X-rays, which hardly see H and put it too near the atom that it is bonded to."], "notes_on_the_results": {"notes": ["DFT reaches this structure both by itself and after a learned potential has taken the relaxation's first steps. No distortion of lower symmetry was looked for, except any that an order of spins or orbitals brings, so the crystal may be unstable against one.", "The strongest bonds, judged by their lengths, form separate MgC₅O₈N₂H₁₀ and H₂O groups, and the shortest contact between those is H–O at 1.71 Å. That joins two of one kind of part, and not parts of different kinds. Between atoms other than H it is O–O at 2.67 Å.", "No moments survive from a start with parallel spins.", "The band gap is indirect, from the zone-boundary point k = (0, 0, 0.5) to the zone-boundary point k = (0, 0.5, 0.5). The least direct gap lies at the zone-boundary point k = (0, 0, 0.5). Here k is in the reciprocal axes of the conventional cell."]}, "run_times": {"relaxation_and_ground_state": ["The learned potential PET-MAD, first guess at the structure, which DFT may not use (58 atoms): 29 s on 4 vCPUs (Intel Xeon).", "r²SCAN+rVV10 single point, 2 runs (58 atoms, spin-polarised): 10 s (24 k-points) and 16 s (18 k-points) on 16 vCPUs.", "r²SCAN+rVV10 relaxation, 5 runs (58 atoms): from 13 s (24 k-points, 2 steps) to 48 s (90 k-points, 2 steps) on 16 vCPUs (Intel Xeon), summing to 2.5 min.", "r²SCAN+rVV10 single point with band energies, 2 runs (58 atoms, 24 k-points): 9 s (bands at 29 k-points) and 39 s (bands at 94 k-points) on 16 vCPUs.", "Together these used 61 vCPU-minutes."]}}